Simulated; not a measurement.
{"formula": "TaNi9In2", "space_group": "P4/mmm", "property": "orbital make-up of the electronic states", "method": {"name": "r²SCAN, with Löwdin's projections of the states", "program": "our DFT code", "known_error": "In our tests on 61 crystals, our DFT code and VASP agreed within 0.05 eV on a centre and 1 point on a share nine times in ten, but another choice of orbitals often changes a share by 10 to 60% of itself, and typically moves a centre by 0.1 eV, or by 0.3 for an early metal's d and 0.7 for a metal's p."}, "notes": ["Our DFT code projects the states on free atoms' orbitals, made orthogonal by Löwdin's method, and our own script averages over energy, so counts and shares are approximate.", "A shell's centre is the mean energy of the middle 80% of its filled states, over all its element's atoms, and its marks are the means around their 10% and 90% points. Its count includes its share of the bonds, so a formally empty shell has one too.", "Energies are from the Fermi level, and states are counted down to −12 eV, or −17 for Ta 5d, In 5s and In 5p. A shell may have gaps between its marks, so its centre is a mean and needn't be a level. Weight in a distant band can pull a mark far out, and the centre too.", "Densities of states are of both spins, and are converged to about 5%, except beside narrow peaks and in dips. Those at the Fermi level are averaged over about 0.1 eV, so beside a steep edge they take in its tail.", "The rest of the states lies in shells that aren't named, such as most elements' outer s, or in no orbital, as between the atoms. Most metals' empty p shells aren't projected on, so their neighbours' counts and shares take in part of that weight.", "These states are calculated without spin–orbit coupling, which would split In 5p and Ta 5d."], "caution": "The crystal's structure or ground state is in some doubt; see the notes after the results.", "structure": {"cell": {"a": 3.673, "c": 11.005}, "sites": [["Ta", "1a", 0, 0, 0], ["Ni", "1c", 0.5, 0.5, 0], ["Ni", "2e", 0, 0.5, 0.5], ["Ni", "2h", 0.5, 0.5, 0.3316], ["Ni", "4i", 0, 0.5, 0.1592], ["In", "2g", 0, 0, 0.3321]], "relaxed_in": "r²SCAN", "starting_structure": "a calculated one, made by putting other elements into a structure from the Materials Project or the Crystallography Open Database and relaxing it with the learned potential PET-OMat"}, "values": {"filled_shells": {"Ta 5d": {"electrons_per_atom": 4.1, "centre_eV": -3.47, "lower_mark_eV": -5.2, "upper_mark_eV": -1.3}, "Ni 3d": {"electrons_per_atom": 8.9, "centre_eV": -1.82, "lower_mark_eV": -3.5, "upper_mark_eV": -0.6}, "In 5s": {"electrons_per_atom": 1.3, "centre_eV": -6.65, "lower_mark_eV": -9.1, "upper_mark_eV": -2.1}, "In 5p": {"electrons_per_atom": 2.5, "centre_eV": -4.03, "lower_mark_eV": -7.2, "upper_mark_eV": -1.6}}, "states_at_the_fermi_level_per_eV_per_atom": 0.55, "mean_states_per_eV_per_atom_in_ranges_from_the_fermi_level": {"−1.5 to 0 eV": 1.94, "−0.3 to 0 eV": 0.79, "0 to 0.3 eV": 0.31, "0 to 1.5 eV": 0.5}, "shares_at_the_fermi_level_percent": {"Ni 3d": 88, "In 5p": 3, "Ta 5d": 2, "In 5s": 2, "the rest": 5}, "states_at_the_fermi_level_per_eV_per_atom_of_its_element": {"Ta 5d": 0.12, "Ni 3d": 0.64, "In 5s": 0.051, "In 5p": 0.095}}, "ground_state": {"method": "r²SCAN", "program": "our DFT code", "energy_above_hull_meV_per_atom": 23, "magnetic_order": "ferromagnetic", "kind_of_order_is_decided_in_this_method": false}, "notes_on_the_results": {"notes": ["Within 1.5 eV of the Fermi level the density of states, per eV and atom and averaged over about 0.1 eV, is highest (2.98) at −1.15 eV. Within 1.5 eV of the Fermi level it is lowest (0.20) at +0.30 eV.", "The remaining notes are on the crystal's structure and ground state.", "The magnetic order is undecided, since the lowest states are too close to rank with confidence. DFT often gives a metal weak moments that the real one lacks, so this one's may not be real."]}, "run_times": {"this_property": ["Our DFT code, r²SCAN single point with density of states (12 atoms, 400 k-points, 1,944-point k-mesh for the density of states, spin-polarised): 63 s on 16 vCPUs (AMD EPYC)."]}}